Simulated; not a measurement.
{"formula": "CdP4", "space_group": "P2_1/c", "property": "the gap, split-off energies, and Rashba and valley splittings of an insulator", "method": {"name": "a study of the band edges with spin–orbit coupling, starting from the crystal as relaxed in r²SCAN", "program": "dft", "settings": {"functional": "r2SCAN"}, "run_in": "r²SCAN with spin–orbit coupling", "as_run": ["The DFT code calculated the crystal again in r²SCAN with spin–orbit coupling, self-consistently and with no atom moved."], "in_general": "The DFT code finds the band edges self-consistently with spin–orbit coupling, on the ground state's structure. A Rashba or other linear coefficient is half the slope at which the spins' branches part, from where time reversal joins them. In r²SCAN, split-off energies lie typically 5% under the measurements in Carrier and Wei (arXiv:cond-mat/0403409). One giant Rashba splitting matches Sakano's photoemission (arXiv:1205.3005). The gaps are too narrow. The DFT code gives the levels and spins. Our own scripts take their differences and slopes, and take the crystal field out of a split-off energy by Hopfield's model."}, "notes": ["The DFT code calculated the crystal again in r²SCAN with spin–orbit coupling, self-consistently and with no atom moved.", "The crystal has an inversion, which with time reversal keeps every level twofold, so no band's spins are split."], "values": {"band_gap_with_spin–orbit_coupling_in_r²SCAN_in_eV": 0.62, "split-off_energy_of_the_valence_edge_in_r²SCAN_in_eV": null, "spin_splitting_at_the_valence_edge_in_r²SCAN_in_meV": 0, "linear_coefficient_of_the_valence_edge's_spin_splitting_in_r²SCAN_in_eV_Å": 0, "share_of_Rashba's_pattern_in_the_valence_edge's_spins_in_r²SCAN_in_%": 0, "share_of_the_valence_edge's_spins_on_one_axis_in_r²SCAN_in_%": null, "overall_share_of_the_valence_edge's_spins_on_one_axis_in_r²SCAN_in_%": null, "split-off_energy_of_the_conduction_edge_in_r²SCAN_in_eV": null, "spin_splitting_at_the_conduction_edge_in_r²SCAN_in_meV": 0, "linear_coefficient_of_the_conduction_edge's_spin_splitting_in_r²SCAN_in_eV_Å": 0, "share_of_Rashba's_pattern_in_the_conduction_edge's_spins_in_r²SCAN_in_%": 0, "share_of_the_conduction_edge's_spins_on_one_axis_in_r²SCAN_in_%": null, "overall_share_of_the_conduction_edge's_spins_on_one_axis_in_r²SCAN_in_%": null, "valley_splitting_of_the_valence_edge_in_r²SCAN_in_meV": 0}, "structure": {"cell": {"a": 5.29, "b": 5.176, "c": 7.662, "beta": 99.48}, "sites": [["Cd", "2a", 0, 0, 0], ["P", "4e", 0.2622, 0.2104, 0.7517], ["P", "4e", 0.3995, 0.602, 0.1002]], "relaxed_in": "r²SCAN", "starting_structure": "a measured one from the Crystallography Open Database"}, "notes_on_the_results": {"notes": ["Band gap with the coupling: 0.62 eV, indirect, from Γ to a point near k = (0.11, 0, −0.2), against 0.62 eV without it. Here k is in the reciprocal axes of the conventional cell.", "Without the coupling, neither edge is a threefold level that lies clear of the other bands, so no split-off energy is given."]}, "run_times": {"this_calculation": ["r²SCAN+SOC single point with band energies (10 atoms, 72 k-points, with a search for the band edges over many further k-points): 1.9 min on 16 vCPUs (AMD EPYC)."]}}